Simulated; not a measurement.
{"formula": "CsAgSnBr6", "space_group": "P312", "property": "Mössbauer parameters", "of": {"nucleus": "119Sn"}, "method": {"name": "r²SCAN+rVV10", "program": "dft", "known_error": "In our tests its isomer shifts missed 27 measured ones by 0.12 mm/s on average, and its splittings were typically a quarter off, and too large for tin(II)."}, "notes": ["The parameters are for atoms at rest. Velocities are for the γ ray of 23.87 keV. The splitting has the sign of eQVzz, for the excited level's tabulated quadrupole moment Q of −132 mb (Stone, IAEA, INDC(NDS)-0833, 2021).", "The isomer shift is against CaSnO₃ or SnO₂, from the density at the nucleus by a straight line that is fitted to the measured shifts of 27 sites. How well it ranks similar crystals hasn't been tested.", "Spin–orbit coupling is left out, which can move the gradients at and beside Sn. In our tests it moved some heavy elements' by next to nothing, and Bi's in Bi₂Se₃ by over half.", "The remaining notes are on the crystal's structure and ground state.", "r²SCAN+rVV10 puts Cu's and Ag's filled d levels too high, so such a compound's gap is typically 1 to 2 eV too narrow, and can close."], "structure": {"cell": {"a": 7.066, "c": 8.021}, "sites": [["Cs", "1a", 0, 0, 0], ["Ag", "1d", "1/3", "2/3", 0.5], ["Sn", "1f", "2/3", "1/3", 0.5], ["Br", "6l", 0.3722, 0.0236, 0.6905]], "relaxed_in": "r²SCAN+rVV10", "starting_structure": "a calculated one from the Alexandria database"}, "values": {"sites": {"Sn": {"isomer_shift_mm_per_s": 1.07, "quadrupole_splitting_mm_per_s": 0.02, "Vzz_1e21_V_per_m2": -0.29, "asymmetry": 0, "Vzz_axis": "along c"}}}, "ground_state": {"method": "r²SCAN+rVV10", "program": "dft", "energy_above_hull_meV_per_atom": 84, "magnetic_order": "none"}, "notes_on_the_results": {"notes": ["By Löwdin's projections, Sn's valence shell holds 1.18 s and 1.87 p electrons, of which the p orbital along the axis of Vzz holds 0.62 electrons, and the two across it 0.62 each on average. These counts move charge from anions to cations, so they compare only between sites with like neighbours, and to about 0.03 electron. In our tests an imbalance of under 0.2 electron followed the gradient poorly. In a few test crystals an s electron was worth about +3.6 mm/s of shift, and a p electron −0.4."]}, "run_times": {"this_property": ["r²SCAN+rVV10 single point with electric field gradients (9 atoms, 150 k-points): 36 s on 4 vCPUs (Intel Xeon).", "r²SCAN+rVV10 single point (9 atoms, 150 k-points): 54 s on 4 vCPUs (Intel Xeon).", "Together these used 6.0 vCPU-minutes."]}}